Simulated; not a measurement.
{"formula": "Ba2AgBi2", "space_group": "C2/m", "property": "relaxed structure and formation energy", "method": {"name": "r²SCAN+rVV10", "program": "our DFT code"}, "notes": ["A learned potential took the relaxation's first steps, and DFT finished it. No distortion of lower symmetry was looked for, except any that an order of spins or orbitals brings, so the crystal may be unstable against one.", "The hull is built from a list of measured and predicted phases of these elements, in the same method. Most of those were relaxed by a learned potential and then loosely by DFT, which in a few left the potential's cell as it was.", "In our tests the cohesive energies of 22 transition metals missed by 0.4 eV per atom on average, and a compound carries its elements' errors in proportion.", "Without spin–orbit coupling, which lowers free atoms of Tl, Pb, Bi and Po, the cohesive energy is too high.", "The states at the Fermi level are averaged over about 0.1 eV.", "A label such as Ba1 counts that element's sites, in the structure's order.", "The formation energy is relative to bcc Ba, fcc Ag and rhombohedral Bi.", "Our list of phases has no other structure of this formula, so none was compared."], "values": {"formation_energy_eV_per_atom": -0.854, "energy_above_hull_meV_per_atom": 62, "cohesive_energy_eV_per_atom": 3.4, "band_gap_eV": 0.0, "states_at_fermi_level_per_eV_per_atom": 0.05, "unenhanced_sommerfeld_coefficient_mJ_per_K2_per_mol_of_atoms": 0.12, "density_g_per_cm3": 7.29, "volume_Å3_per_atom": 36.46, "magnetic_order": "none", "formation_energy_with_spin_orbit_eV_per_atom": -0.844, "band_gap_with_spin_orbit_eV": 0.0, "states_at_fermi_level_with_spin_orbit_per_eV_per_atom": 0.07, "dimensions_of_bonding": 3, "is_polar": false, "nearest_neighbours_Å": {"Ag–Bi": 2.81, "Ba–Bi": 3.53}, "neighbours": {"Ba1": "6 Bi at 3.53 to 3.81 Å, 1 Ba at 3.67 Å and 2 Ag at 3.68 Å", "Ba2": "7 Bi (3 at 3.62, 2 at 3.69 and 2 at 3.82 Å) and 4 Ag (1 at 3.67, 2 at 3.70 and 1 at 3.87 Å)", "Ag": "3 Bi (1 at 2.81 and 2 at 2.83 Å) and 6 Ba at 3.67 to 3.87 Å", "Bi1": "2 Ag at 2.83 Å, 1 Bi at 3.03 Å and 6 Ba at 3.62 to 3.82 Å", "Bi2": "1 Ag at 2.81 Å and 7 Ba at 3.53 to 3.81 Å"}, "lowest_mixture_of_other_formulas": [{"formula": "BaAgBi", "space_group": "P6_3/mmc", "share_of_atoms": 0.6, "formation_energy_eV_per_atom": -0.791, "structure_is_from": "the Materials Project"}, {"formula": "Ba11Bi10", "space_group": "Immm", "share_of_atoms": 0.323, "formation_energy_eV_per_atom": -1.142, "structure_is_by_analogy": true}, {"formula": "Ba2Bi3", "space_group": "Immm", "share_of_atoms": 0.077, "formation_energy_eV_per_atom": -0.952, "structure_is_from": "the Materials Project"}], "energy_above_that_mixture_meV_per_atom": 62}, "structure": {"cell": {"a": 12.767, "b": 4.896, "c": 12.605, "beta": 112.25}, "sites": [["Ba", "4i", 0.0764, 0, 0.4026], ["Ba", "4i", 0.3124, 0, 0.8527], ["Ag", "4i", 0.4156, 0, 0.184], ["Bi", "4i", 0.0587, 0, 0.9157], ["Bi", "4i", 0.3359, 0, 0.3633]], "relaxed_in": "r²SCAN+rVV10", "before_relaxation": {"source": "a calculated one from the Alexandria database", "space_group": "C2/m", "cell": {"a": 13.016, "b": 4.955, "c": 12.824, "beta": 112.39}, "sites": [["Ba", "4i", 0.0777, 0, 0.4015], ["Ba", "4i", 0.3115, 0, 0.853], ["Ag", "4i", 0.4157, 0, 0.1854], ["Bi", "4i", 0.0566, 0, 0.9143], ["Bi", "4i", 0.3375, 0, 0.3644]]}}, "notes_on_the_results": {"notes": ["The values with spin–orbit coupling rest on a further run, with no atom moved. All the others leave it out. In our tests on six compounds, our DFT code and VASP differed by 0.01 eV per atom on average in the coupling's effect on the formation energy. The coupling's change in the states at the Fermi level is only rough, above all near a band's edge, since its tetrahedra aren't corrected for the bands' curvature. The states vary steeply with energy near the Fermi level, so their average can be far from the density at that level itself.", "No moments survive from a start with parallel spins.", "It has no gap, as the valence and conduction bands overlap, by at least 0.29 eV.", "With spin–orbit coupling it has no gap, as the valence and conduction bands overlap by at least 0.22 eV. Without it there is none, as they overlap by at least 0.29 eV. The two overlaps come from different k-points, so a change in them needn't all be the coupling's."], "on_the_method": {"known_error": "On compounds with a large volume per atom in our tests, it missed measured formation enthalpies by 0.06 eV per atom and volumes by 1.7% on average. Its competing phases and elements may have used any of our builds. Put on one zero, their energies agreed within 0.13 meV per atom in nine of ten, but about one magnetic run in fifty ended in another state."}}, "run_times": {"relaxation_and_ground_state": ["The learned potential PET-MAD, first guess at the structure, which DFT may not use (10 atoms): 9 s on 4 vCPUs (Intel Xeon).", "Our DFT code, r²SCAN+rVV10 single point, 2 runs (10 atoms): 16 s (98 k-points, light settings) and 17 s (30 k-points, spin-polarised) on 4 vCPUs (AMD EPYC).", "Our DFT code, r²SCAN+rVV10 single point (10 atoms, 98 k-points, spin-polarised, light settings): 10 s on 16 vCPUs (AMD EPYC).", "Our DFT code, r²SCAN+rVV10 relaxation, 2 runs (10 atoms): 14 s (240 k-points, 2 steps) and 15 s (120 k-points, 6 steps) on 16 vCPUs (AMD EPYC).", "Our DFT code, r²SCAN+rVV10 single point with band energies, 3 runs (10 atoms, 128 k-points): from 12 s (bands at 22 k-points) to 31 s (bands at 218 k-points) on 16 vCPUs (AMD EPYC), summing to 57 s.", "Our DFT code, r²SCAN+rVV10 single point with density of states (10 atoms, 54 k-points, 432-point k-mesh for the density of states): 23 s on 16 vCPUs (AMD EPYC).", "Our DFT code, r²SCAN+rVV10+SOC single point with density of states (10 atoms, 54 k-points, 432-point k-mesh for the density of states): 3.5 min on 16 vCPUs (AMD EPYC).", "Our DFT code, r²SCAN+rVV10+SOC single point with band energies (10 atoms, 54 k-points, bands at 10 k-points): 15 s on 16 vCPUs (AMD EPYC).", "Together these used 95 vCPU-minutes."]}}